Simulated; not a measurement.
{"formula": "RhTe6I3", "space_group": "R-3c", "property": "large polarons", "method": {"name": "r²SCAN+rVV10, by Fröhlich's model and Feynman's solution of it, from the band masses, the Born charges and the vibrations at Γ, with the response to a field in r²SCAN", "program": "dft", "known_error": "In our tests on six simple semiconductors and halides, the electrons' coupling lay within 20% of the value that follows from measurements in five (listed by Devreese, arXiv:cond-mat/0004497) and was half of it in CuCl (whose measured phonon we took from memory), and holes, edges of d or f bands and compounds of Pb, Bi or Po weren't tested."}, "notes": ["Spin–orbit coupling is left out. Where an edge is made of the levels of Te or I, other than s levels, it can change that carrier's mass severalfold, and the other values change with the mass.", "Masses are in electron masses, at the polar phonons' energy from each band edge, and α is the Fröhlich coupling. The model leaves out short-range forces, which can trap a carrier whatever its α.", "Here k is in the reciprocal vectors of the cell that is given.", "The remaining notes are on the crystal's structure and ground state.", "Without spin–orbit coupling, a narrow gap in r²SCAN+rVV10 of a compound of Sb, Te, Hg or Tl can be too wide as well as too narrow.", "With spin–orbit coupling a gap in r²SCAN+rVV10 is usually too narrow, so it needn't be nearer the real one than the gap without."], "caution": "Some of these results are doubtful; see the notes after them.", "structure": {"cell": {"a": 15.436, "c": 9.989}, "sites": [["Rh", "6a", 0, 0, 0.25], ["Te", "36f", 0.0679, 0.1635, 0.095], ["I", "18e", 0.7319, 0, 0.25]], "relaxed_in": "r²SCAN+rVV10", "starting_structure": "a calculated one from the Materials Project"}, "values": {"electron_frohlich_coupling": 0.604, "electron_polaron_binding_meV": 8.8, "electron_polaron_mass_m_e": 0.29, "hole_frohlich_coupling": null, "hole_polaron_binding_meV": null, "hole_polaron_mass_m_e": null, "mean_longitudinal_polar_phonon_meV": 14}, "ground_state": {"method": "r²SCAN+rVV10", "program": "dft", "energy_above_hull_meV_per_atom": 0, "magnetic_order": "none"}, "notes_on_the_results": {"notes": ["ε∞ is 12.33 and ε₀ is 23.6, and 1/ε∞ − 1/ε₀, as a mean over directions, is 0.0360. The longitudinal polar modes that screen most lie between 10 and 21 meV.", "Electrons, at the zone-boundary point k = (0.5, 0.5, 0): the conductivity mass is 0.26, and α uses ⟨√m⟩² = 0.29. Summed over the polar modes, α is 0.60, and with a mean phonon of 14 meV the length √(ħ/2mω) is 30.2 Å. The polaron is bound by 8.8 meV, and its mass is 0.29. With the band's anisotropy, the coupling is taken to add to the polaron's mass as α = 0.70 would in a round band. By direction and band, the masses run from about 0.14 to 0.57 or more, so one mass stands for them only roughly.", "Holes, at the zone-boundary point k = (0.5, 0.5, 0): the conductivity mass is 0.38, and α uses ⟨√m⟩² = 0.58. Summed over the polar modes, α is 0.86, and with a mean phonon of 14 meV the length √(ħ/2mω) is 21.4 Å. The polaron is bound by 12.5 meV, and its mass is 0.49. With the band's anisotropy, the coupling is taken to add to the polaron's mass as α = 1.40 would in a round band. By direction and band, the masses run from about 0.14 to 5.7 or more, so one mass stands for them only roughly. None of these numbers for the holes counts as a value, since in r²SCAN+rVV10 another valley at a point near k = (0.04, 0.96, 0.18), or a flat stretch of the band, lies within 0.05 eV of their edge, and the model leaves that out.", "With so narrow a calculated gap, ε∞ and a light band's mass can be far off, and the polarons' values with them.", "The remaining notes are on the crystal's structure and ground state.", "The ground state's band edges weren't searched for again with spin–orbit coupling, so its gap with that may be too wide."]}, "run_times": {"this_property": ["r²SCAN+rVV10 finite-difference Γ-point phonons with their ground state (20 atoms, 32 k-points): 3.0 min on 16 vCPUs (Intel Xeon).", "r²SCAN DFPT permittivity and Born charges with their ground state (20 atoms, 32 k-points, 250-point k-mesh for the density and further k-points of its own for the field's response): 9.3 min on 16 vCPUs (Intel Xeon).", "r²SCAN+rVV10 single point with band energies, 3 runs (20 atoms, 3×3×3 k-mesh): from 10 s (bands at 9 k-points) to 72 s (bands at 105 k-points) on 16 vCPUs (Intel Xeon), summing to 96 s.", "r²SCAN+rVV10 single point with band energies, 2 runs (20 atoms, 3×3×3 k-mesh): 38 s (bands at 4 k-points) and 38 s (bands at 3 k-points) on 4 vCPUs (Intel Xeon).", "Together these used 3.8 vCPU-hours."]}}